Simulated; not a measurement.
{"formula": "Sc4MgRu5", "space_group": "P4/mmm", "property": "relaxed structure and formation energy", "method": {"name": "r²SCAN", "program": "dft", "known_error": "On alloys and other crystals with few anions or none in our tests, it missed measured formation enthalpies by 0.05 eV per atom and volumes by 1.5% on average. Its competing phases and elements may have used any of our builds. Put on one zero, their energies agreed within 0.13 meV per atom in nine of ten, but about one magnetic run in fifty ended in another state."}, "notes": ["A learned potential took the relaxation's first steps, and DFT finished it. No distortion of lower symmetry was looked for, except any that an order of spins or orbitals brings, so the crystal may be unstable against one.", "The hull is built from a list of measured and predicted phases of these elements, in the same method. Most of those were relaxed by a learned potential and then loosely by DFT, which in a few left the potential's cell as it was.", "In our tests the cohesive energies of 22 transition metals missed by 0.4 eV per atom on average, and a compound carries its elements' errors in proportion.", "The states at the Fermi level are averaged over about 0.1 eV.", "A label such as Sc1 counts that element's sites, in the structure's order.", "The formation energy is relative to hcp Sc (ferromagnetic in r²SCAN, unlike the real metal; the moments lower that metal by about 40 meV per Sc atom), hcp Mg and hcp Ru.", "Our list of phases has no other structure of this formula, so none was compared."], "caution": "Some of these results are doubtful; see the notes after them.", "values": {"formation_energy_eV_per_atom": -0.391, "energy_above_hull_meV_per_atom": 82, "cohesive_energy_eV_per_atom": 5.32, "band_gap_eV": 0.0, "states_at_fermi_level_per_eV_per_atom": 0.91, "unenhanced_sommerfeld_coefficient_mJ_per_K2_per_mol_of_atoms": 2.14, "density_g_per_cm3": 7.34, "volume_Å3_per_atom": 16.05, "magnetic_order": "antiferromagnetic", "kind_of_order_is_decided_in_this_method": false, "net_moment_μB_per_formula_unit": 0.0, "dimensions_of_bonding": 3, "is_polar": false, "nearest_neighbours_Å": {"Mg–Ru": 2.73, "Sc–Ru": 2.74}, "neighbours": {"Sc1": "8 Ru (4 at 2.74 and 4 at 2.77 Å), 1 Mg at 3.09 Å and 5 Sc (4 at 3.19 and 1 at 3.20 Å)", "Sc2": "8 Ru at 2.76 Å and 6 Sc (5 at 3.19 and 1 at 3.20 Å)", "Mg": "8 Ru at 2.73 Å, 2 Sc at 3.09 Å and 4 Mg at 3.19 Å", "Ru1": "8 Sc at 2.76 Å and 6 Ru at 3.19 Å", "Ru2": "4 Mg at 2.73 Å, 4 Sc at 2.74 Å and 6 Ru (1 at 3.08, 1 at 3.15 and 4 at 3.19 Å)", "Ru3": "8 Sc (4 at 2.76 and 4 at 2.77 Å) and 6 Ru (1 at 3.15 and 5 at 3.19 Å)"}, "lowest_mixture_of_other_formulas": [{"formula": "ScRu", "space_group": "Pm-3m", "share_of_atoms": 0.733, "formation_energy_eV_per_atom": -0.559, "structure_is_from": "the Materials Project"}, {"formula": "Mg3Ru2", "space_group": "P4_132", "share_of_atoms": 0.167, "formation_energy_eV_per_atom": -0.138, "structure_is_from": "the Materials Project"}, {"formula": "ScRu2", "space_group": "P6_3/mmc", "share_of_atoms": 0.1, "formation_energy_eV_per_atom": -0.404, "structure_is_from": "the Materials Project"}], "energy_above_that_mixture_meV_per_atom": 82}, "structure": {"cell": {"a": 3.19, "c": 15.773}, "sites": [["Sc", "2g", 0, 0, 0.1958], ["Sc", "2g", 0, 0, 0.3988], ["Mg", "1a", 0, 0, 0], ["Ru", "1d", 0.5, 0.5, 0.5], ["Ru", "2h", 0.5, 0.5, 0.0977], ["Ru", "2h", 0.5, 0.5, 0.2976]], "relaxed_in": "r²SCAN", "before_relaxation": {"source": "a calculated one from the Alexandria database", "space_group": "P4/mmm", "cell": {"a": 3.217, "c": 15.797}, "sites": [["Sc", "2g", 0, 0, 0.1966], ["Sc", "2g", 0, 0, 0.3988], ["Mg", "1a", 0, 0, 0], ["Ru", "1d", 0.5, 0.5, 0.5], ["Ru", "2h", 0.5, 0.5, 0.0971], ["Ru", "2h", 0.5, 0.5, 0.2976]]}}, "notes_on_the_results": {"notes": ["The magnetic order is undecided, since the lowest states are too close to rank with confidence. DFT often gives a metal weak moments that the real one lacks, so this one's may not be real."]}, "run_times": {"relaxation_and_ground_state": ["The learned potential PET-MAD, first guess at the structure, which DFT may not use (10 atoms): 11 s on 4 vCPUs (AMD EPYC).", "r²SCAN single point, 6 runs (10 atoms): from 17 s (50 k-points, spin-polarised) to 93 s (256 k-points, spin-polarised, light settings) on 4 vCPUs (Intel Xeon), summing to 3.7 min.", "r²SCAN single point, 12 runs (spin-polarised): from 10 s to 64 s (both of those: 20 atoms, 128 k-points, light settings) on 16 vCPUs, summing to 5.5 min.", "r²SCAN relaxation, 4 runs: from 17 s (10 atoms, 576 k-points, 4 steps) to 42 s (20 atoms, 288 k-points, spin-polarised, 4 steps) on 16 vCPUs, summing to 1.8 min.", "r²SCAN single point (40 atoms, 108 k-points, spin-polarised, light settings): 2.6 min on 16 vCPUs (AMD EPYC).", "r²SCAN single point with band energies (20 atoms, 288 k-points, bands at 120 k-points, spin-polarised): 69 s on 16 vCPUs (Intel Xeon).", "Together these used 3.2 vCPU-hours."]}}